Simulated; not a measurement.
{"formula": "Bi2OS2", "space_group": "P4/nmm", "property": "Bader charges", "method": {"name": "r²SCAN+rVV10, with Bader's analysis of the density", "program": "our DFT code", "known_error": "In our tests on over 100 crystals, our DFT code's and VASP's mean charges of an element differed by 0.01 e in the median, and by about 0.3 e at most, in perchlorates, where our DFT code's match a calculation with all the electrons."}, "notes": ["Sites are numbered by element in the order of the structure's list, and are given only where an element's atoms differ by 0.05 e or more.", "A Bader charge is not an oxidation state: in a salt it's usually smaller, and in an alloy it also counts how the atoms share the space.", "Our own script averages the atoms' charges, and gives any maximum of the density on a bond between two like atoms of a non-metal or metalloid to those atoms.", "The values leave out spin–orbit coupling.", "The remaining notes are on the crystal's structure and ground state.", "The ground state's two gaps alone don't show whether spin–orbit coupling has inverted the bands.", "Without spin–orbit coupling, the gap in r²SCAN+rVV10 of a compound of Pb, Bi or Po can be far wider than the real one, as it is in PbTe and Bi₂Te₃.", "With spin–orbit coupling a gap in r²SCAN+rVV10 is usually too narrow, unless the bands are inverted, so it needn't be nearer the real one than the gap without."], "values": {"mean_charges_e": {"Bi": 1.58, "O": -1.23, "S": -0.97}, "charges_of_unlike_sites_e": {"Bi1": 1.84, "Bi2": 1.32}, "mean_basin_volumes_Å3": {"Bi": 20.7, "O": 12.0, "S": 27.5}}, "structure": {"origin_choice": 2, "cell": {"a": 3.948, "c": 13.913}, "sites": [["Bi", "2c", 0.25, 0.25, 0.0898], ["Bi", "2c", 0.25, 0.25, 0.6331], ["O", "2a", 0.75, 0.25, 0], ["S", "2c", 0.25, 0.25, 0.3924], ["S", "2c", 0.25, 0.25, 0.8129]], "relaxed_in": "r²SCAN+rVV10", "starting_structure": "a calculated one from the Materials Project"}, "ground_state": {"method": "r²SCAN+rVV10", "program": "our DFT code", "energy_above_hull_meV_per_atom": 0, "magnetic_order": "none"}, "run_times": {"this_property": ["Our DFT code, r²SCAN+rVV10 single point with Bader charges (10 atoms, 196 k-points): 10 s on 4 vCPUs (AMD EPYC)."]}}